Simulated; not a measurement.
{"formula": "SiP", "space_group": "Cmc2_1", "property": "point defect", "of": {"defect": "As on P's site", "site": ["P", "4a", 0, 0.0004, 0.6401]}, "method": {"name": "r²SCAN+rVV10 supercell at one k-point, searched from several starting structures in PBEsol, corrected for its size, and set against HSE06's band edges", "program": "VASP 6.6.1, with our DFT code for the band edges and the permittivity, and pydefect 0.10.1 for the correction"}, "notes": ["An electron that might trap itself beside it wasn't sought. Only the nearest neighbours are listed, so longer bonds may be left out.", "The remaining notes are on the crystal's structure and ground state.", "The gap in r²SCAN+rVV10 is typically 20 to 30% too narrow, by our tests."], "values": {"host_band_gap_eV": 1.87, "stable_charges": [0], "transition_levels": [], "formation_energy_with_fermi_level_at_valence_band_top_eV": {"0": -0.01}, "formation_energy_with_fermi_level_in_mid_gap_eV": -0.01, "growth_for_these_energies": {"favours_the_defect": "most", "chemical_potentials_from_elements_at_0_K_eV": {"As": -0.09, "P": -0.2}, "in_equilibrium_with": ["solid SiAs (structure by analogy)"]}}, "structure": {"cell": {"a": 3.518, "b": 20.508, "c": 13.829}, "sites": [["Si", "4a", 0, 0.0599, 0], ["Si", "4a", 0, 0.1707, 0.0416], ["Si", "4a", 0, 0.202, 0.6129], ["Si", "4a", 0, 0.205, 0.4438], ["Si", "4a", 0, 0.4326, 0.9288], ["Si", "4a", 0, 0.4356, 0.0981], ["P", "4a", 0, 0.0004, 0.6401], ["P", "4a", 0, 0.1138, 0.3521], ["P", "4a", 0, 0.2311, 0.9018], ["P", "4a", 0, 0.3106, 0.6423], ["P", "4a", 0, 0.3444, 0.1897], ["P", "4a", 0, 0.4589, 0.3993]], "relaxed_in": "r²SCAN+rVV10", "starting_structure": "a measured one from the Crystallography Open Database"}, "ground_state": {"method": "r²SCAN+rVV10", "program": "our DFT code", "energy_above_hull_meV_per_atom": 0, "magnetic_order": "none"}, "notes_on_the_results": {"notes": ["Charges from +2 to −2 were calculated, in a supercell of 72 atoms whose images lie 10.6 Å apart. There, at one mean-value k-point, away from Γ, VASP relaxed 15 defect structures with PBEsol, and then, with r²SCAN+rVV10, the best at each charge that the defect held. A relaxation stops, often at its first step in the second functional, once it is predicted to gain under 4 meV more in the first or 8 meV in the second, and that gain is counted. One that runs out of steps may have up to 50 meV left. The size correction (after Kumagai and Oba) uses a static permittivity of 6.8 to 10.8 by axis. Of three sites it is on the one that is lowest at a charge of 0, by 0.03 and 0.04 eV in PBEsol. Its other charges were started only there, and on another site its levels may differ. Of the six sites that P has, only three were calculated.", "Aligned by the mean electrostatic potential, HSE06's valence-band top lies 0.28 eV below r²SCAN+rVV10's, and its conduction-band bottom 0.16 eV above r²SCAN+rVV10's, whose gap is 1.43 eV with the supercell's settings. Unless it is said below, a deep level stays put while those edges move, so its depth changes by that edge's shift.", "The defect is neutral at every Fermi level, with no level in the gap.", "At a charge of 0, it has 3 Si at 2.36 to 2.41 Å, where P had 3 Si at 2.27 to 2.30 Å.", "When neutral it costs about nothing, so it mixes freely with the host."], "on_the_method": {"known_error": "This sort of defect wasn't checked systematically, but donors' levels deeper than 0.1 eV were 0.4 eV from measured ones on average, and anion vacancies' 0.6 eV; formation energies were 0.5 eV off for Schottky and Frenkel pairs, nearly all in halides, and a like calculation of neutral oxygen vacancies was 0.8 eV off."}}, "run_times": {"this_property": ["Our DFT code, r²SCAN single point (24 atoms, 20 k-points): 20 s on 4 vCPUs (AMD EPYC).", "Our DFT code, r²SCAN single point (24 atoms, 135 k-points): 18 s on 16 vCPUs (AMD EPYC).", "Our DFT code, r²SCAN single point with band energies, 3 runs (24 atoms, 20 k-points): from 9 s (bands at 15 k-points) to 26 s (bands at 67 k-points) on 16 vCPUs (AMD EPYC), summing to 50 s.", "Our DFT code, HSE06 single point with band energies (24 atoms, 40 k-points, bands at 5 k-points): 3.5 min on 32 vCPUs (AMD EPYC).", "Our DFT code, r²SCAN single point with band energies (24 atoms, 81 k-points, bands at 4 k-points): 11 s on 16 vCPUs (AMD EPYC).", "Our DFT code, r²SCAN DFPT Γ-point phonons, permittivity and Born charges with their ground state (24 atoms, 40 k-points, further k-points of its own for the field's response): 2.0 min on 16 vCPUs (AMD EPYC).", "pydefect, finite-size charge corrections, 11 runs: 2 s each on 4 vCPUs (AMD EPYC), summing to 22 s.", "Its runs, timed or not, include those on the perfect crystal, and any on an element, but not those behind its hull of competing phases."]}}